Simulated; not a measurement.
{"formula": "LiMg4Os2H13", "space_group": "P6_3/mmc", "property": "infrared spectrum", "method": {"name": "r²SCAN, from the harmonic vibrations at Γ and the Born charges", "program": "dft", "known_error": "In our tests of r²SCAN on 200 measured infrared and Raman lines of 41 crystals, half of the frequencies were within 1.6% and nine in ten within 7%, soft ones worst, but no intensity was compared with a measurement."}, "notes": ["By symmetry, the optical modes are 7A1g + 9E1g + 11E2g, seen in Raman spectra alone; 8A2u + 10E1u, seen in infrared spectra alone; and 2A1u + 2A2g + 9B1g + 2B1u + 2B2g + 7B2u + 9E2u, seen in neither.", "Only a few kinds of bond are examined in naming a mode's motion, so it may also stretch others.", "The lines are at their harmonic, transverse frequencies. Stability away from Γ wasn't calculated. Intensities are areas, averaged over directions and for a mole of the formula as it's written. A relative one has the largest as 100, and is null where symmetry forbids the line. Brackets give the direction of the field that is absorbed. Only the main shares of the kinetic energy are given.", "The values leave out spin–orbit coupling.", "The remaining notes are on the crystal's structure and ground state.", "The gap in r²SCAN is typically 20 to 30% too narrow, by our tests.", "With spin–orbit coupling a gap in r²SCAN is usually too narrow, so it needn't be nearer the real one than the gap without."], "structure": {"cell": {"a": 4.696, "c": 18.359}, "sites": [["Li", "2c", "1/3", "2/3", 0.25], ["Mg", "4e", 0, 0, 0.1493], ["Mg", "4f", "1/3", "2/3", 0.5525], ["Os", "4f", "1/3", "2/3", 0.1046], ["H", "2b", 0, 0, 0.25], ["H", "12k", 0.1648, 0.3296, 0.0514], ["H", "12k", 0.4992, 0.9984, 0.1604]], "relaxed_in": "r²SCAN", "starting_structure": "a calculated one from the Materials Project"}, "values": {"infrared_active_lines": 18, "strongest_line_cm-1": 1835, "its_intensity_km_per_mol": 4066, "total_intensity_km_per_mol": 12907, "highest_polar_longitudinal_frequency_cm-1": 2099, "lines": [{"frequency_cm-1": 43, "symmetry": "E2u", "relative_intensity": null, "raman_active": false, "kinetic_energy": "Os 79%, Mg 18%"}, {"frequency_cm-1": 45, "symmetry": "B2g", "relative_intensity": null, "raman_active": false, "kinetic_energy": "H 100%"}, {"frequency_cm-1": 46, "symmetry": "A2g", "relative_intensity": null, "raman_active": false, "kinetic_energy": "H 100%"}, {"frequency_cm-1": 64, "symmetry": "E2g", "relative_intensity": null, "raman_active": true, "kinetic_energy": "Os 84%"}, {"frequency_cm-1": 76, "symmetry": "B2u", "relative_intensity": null, "raman_active": false, "kinetic_energy": "Os 82%, Mg 16%"}, {"frequency_cm-1": 76, "symmetry": "E1g", "relative_intensity": null, "raman_active": true, "kinetic_energy": "Os 86%"}, {"frequency_cm-1": 106, "symmetry": "B1g", "relative_intensity": null, "raman_active": false, "kinetic_energy": "Os 81%"}, {"frequency_cm-1": 125, "symmetry": "E2g", "relative_intensity": null, "raman_active": true, "kinetic_energy": "Li 90%"}, {"frequency_cm-1": 129, "symmetry": "E1u (⊥ c)", "relative_intensity": 20, "raman_active": false, "kinetic_energy": "Li 90%"}, {"frequency_cm-1": 135, "symmetry": "A1g", "relative_intensity": null, "raman_active": true, "kinetic_energy": "Os 91%"}, {"frequency_cm-1": 180, "symmetry": "E2u", "relative_intensity": null, "raman_active": false, "kinetic_energy": "Mg 81%, Os 18%"}, {"frequency_cm-1": 181, "symmetry": "E1u (⊥ c)", "relative_intensity": 37, "raman_active": false, "kinetic_energy": "Mg 79%, Os 17%"}, {"frequency_cm-1": 192, "symmetry": "E1g", "relative_intensity": null, "raman_active": true, "kinetic_energy": "Mg 85%"}, {"frequency_cm-1": 192, "symmetry": "E2g", "relative_intensity": null, "raman_active": true, "kinetic_energy": "Mg 84%"}, {"frequency_cm-1": 206, "symmetry": "A2u (∥ c)", "relative_intensity": 11, "raman_active": false, "kinetic_energy": "Mg 79%, Os 19%"}, {"frequency_cm-1": 212, "symmetry": "B1g", "relative_intensity": null, "raman_active": false, "kinetic_energy": "Mg 99%"}, {"frequency_cm-1": 214, "symmetry": "A1g", "relative_intensity": null, "raman_active": true, "kinetic_energy": "Mg 98%"}, {"frequency_cm-1": 218, "symmetry": "E1u (⊥ c)", "relative_intensity": 1, "raman_active": false, "kinetic_energy": "Mg 98%"}, {"frequency_cm-1": 221, "symmetry": "E2u", "relative_intensity": null, "raman_active": false, "kinetic_energy": "Mg 99%"}, {"frequency_cm-1": 222, "symmetry": "E2g", "relative_intensity": null, "raman_active": true, "kinetic_energy": "Mg 99%"}, {"frequency_cm-1": 223, "symmetry": "E1g", "relative_intensity": null, "raman_active": true, "kinetic_energy": "Mg 99%"}, {"frequency_cm-1": 241, "symmetry": "A1u", "relative_intensity": null, "raman_active": false, "kinetic_energy": "H 100%"}, {"frequency_cm-1": 241, "symmetry": "B1u", "relative_intensity": null, "raman_active": false, "kinetic_energy": "H 100%"}, {"frequency_cm-1": 242, "symmetry": "B1g", "relative_intensity": null, "raman_active": false, "kinetic_energy": "Mg 84%"}, {"frequency_cm-1": 254, "symmetry": "A2u (∥ c)", "relative_intensity": 4, "raman_active": false, "kinetic_energy": "Mg 97%"}, {"frequency_cm-1": 267, "symmetry": "E2g", "relative_intensity": null, "raman_active": true, "kinetic_energy": "H 93%"}, {"frequency_cm-1": 276, "symmetry": "E1g", "relative_intensity": null, "raman_active": true, "kinetic_energy": "H 96%"}, {"frequency_cm-1": 292, "symmetry": "B2u", "relative_intensity": null, "raman_active": false, "kinetic_energy": "Mg 93%"}, {"frequency_cm-1": 310, "symmetry": "A1g", "relative_intensity": null, "raman_active": true, "kinetic_energy": "Mg 95%"}, {"frequency_cm-1": 311, "symmetry": "B2u", "relative_intensity": null, "raman_active": false, "kinetic_energy": "Mg 91%"}, {"frequency_cm-1": 356, "symmetry": "E1u (⊥ c)", "relative_intensity": 0, "raman_active": false, "kinetic_energy": "H 99%"}, {"frequency_cm-1": 366, "symmetry": "E2u", "relative_intensity": null, "raman_active": false, "kinetic_energy": "H 99%"}, {"frequency_cm-1": 442, "symmetry": "A2u (∥ c)", "relative_intensity": 7, "raman_active": false, "kinetic_energy": "Li 96%"}, {"frequency_cm-1": 468, "symmetry": "B1g", "relative_intensity": null, "raman_active": false, "kinetic_energy": "Li 96%"}, {"frequency_cm-1": 560, "symmetry": "E2g", "relative_intensity": null, "raman_active": true, "kinetic_energy": "H 94%"}, {"frequency_cm-1": 561, "symmetry": "E1u (⊥ c)", "relative_intensity": 24, "raman_active": false, "kinetic_energy": "H 94%"}, {"frequency_cm-1": 704, "symmetry": "A2g", "relative_intensity": null, "raman_active": false, "kinetic_energy": "H 100%"}, {"frequency_cm-1": 704, "symmetry": "B2g", "relative_intensity": null, "raman_active": false, "kinetic_energy": "H 100%"}, {"frequency_cm-1": 726, "symmetry": "B1u", "relative_intensity": null, "raman_active": false, "kinetic_energy": "H 100%"}, {"frequency_cm-1": 726, "symmetry": "A1u", "relative_intensity": null, "raman_active": false, "kinetic_energy": "H 100%"}, {"frequency_cm-1": 779, "symmetry": "E1g", "relative_intensity": null, "raman_active": true, "kinetic_energy": "H 99%"}, {"frequency_cm-1": 779, "symmetry": "E2g", "relative_intensity": null, "raman_active": true, "kinetic_energy": "H 99%"}, {"frequency_cm-1": 783, "symmetry": "E2u", "relative_intensity": null, "raman_active": false, "kinetic_energy": "H 100%"}, {"frequency_cm-1": 784, "symmetry": "E1u (⊥ c)", "relative_intensity": 0, "raman_active": false, "kinetic_energy": "H 100%"}, {"frequency_cm-1": 802, "symmetry": "E2u", "relative_intensity": null, "raman_active": false, "kinetic_energy": "H 99%"}, {"frequency_cm-1": 802, "symmetry": "E1u (⊥ c)", "relative_intensity": 4, "raman_active": false, "kinetic_energy": "H 99%"}, {"frequency_cm-1": 806, "symmetry": "E1g", "relative_intensity": null, "raman_active": true, "kinetic_energy": "H 99%"}, {"frequency_cm-1": 807, "symmetry": "E2g", "relative_intensity": null, "raman_active": true, "kinetic_energy": "H 99%"}, {"frequency_cm-1": 823, "symmetry": "B2u", "relative_intensity": null, "raman_active": false, "kinetic_energy": "H 100%"}, {"frequency_cm-1": 824, "symmetry": "A2u (∥ c)", "relative_intensity": 0, "raman_active": false, "kinetic_energy": "H 99%"}, {"frequency_cm-1": 835, "symmetry": "A1g", "relative_intensity": null, "raman_active": true, "kinetic_energy": "H 100%"}, {"frequency_cm-1": 837, "symmetry": "B1g", "relative_intensity": null, "raman_active": false, "kinetic_energy": "H 99%"}, {"frequency_cm-1": 845, "symmetry": "E1g", "relative_intensity": null, "raman_active": true, "kinetic_energy": "H 99%"}, {"frequency_cm-1": 847, "symmetry": "E2g", "relative_intensity": null, "raman_active": true, "kinetic_energy": "H 99%"}, {"frequency_cm-1": 847, "symmetry": "E2u", "relative_intensity": null, "raman_active": false, "kinetic_energy": "H 99%"}, {"frequency_cm-1": 848, "symmetry": "E1u (⊥ c)", "relative_intensity": 10, "raman_active": false, "kinetic_energy": "H 99%"}, {"frequency_cm-1": 894, "symmetry": "A2u (∥ c)", "relative_intensity": 3, "raman_active": false, "kinetic_energy": "H 98%"}, {"frequency_cm-1": 898, "symmetry": "B2u", "relative_intensity": null, "raman_active": false, "kinetic_energy": "H 98%"}, {"frequency_cm-1": 903, "symmetry": "A1g", "relative_intensity": null, "raman_active": true, "kinetic_energy": "H 98%"}, {"frequency_cm-1": 904, "symmetry": "B1g", "relative_intensity": null, "raman_active": false, "kinetic_energy": "H 98%"}, {"frequency_cm-1": 1624, "symmetry": "A2u (∥ c)", "relative_intensity": 70, "raman_active": false, "kinetic_energy": "H 99%"}, {"frequency_cm-1": 1684, "symmetry": "B1g", "relative_intensity": null, "raman_active": false, "kinetic_energy": "H 98%"}, {"frequency_cm-1": 1816, "symmetry": "E1g", "relative_intensity": null, "raman_active": true, "kinetic_energy": "H 99%", "motion": "stretches Os–H"}, {"frequency_cm-1": 1818, "symmetry": "E2g", "relative_intensity": null, "raman_active": true, "kinetic_energy": "H 99%", "motion": "stretches Os–H"}, {"frequency_cm-1": 1833, "symmetry": "E2u", "relative_intensity": null, "raman_active": false, "kinetic_energy": "H 99%", "motion": "stretches Os–H"}, {"frequency_cm-1": 1835, "symmetry": "E1u (⊥ c)", "relative_intensity": 100, "raman_active": false, "kinetic_energy": "H 99%", "motion": "stretches Os–H"}, {"frequency_cm-1": 1882, "symmetry": "A2u (∥ c)", "relative_intensity": 23, "raman_active": false, "kinetic_energy": "H 99%", "motion": "stretches Os–H"}, {"frequency_cm-1": 1906, "symmetry": "B2u", "relative_intensity": null, "raman_active": false, "kinetic_energy": "H 99%", "motion": "stretches Os–H"}, {"frequency_cm-1": 1923, "symmetry": "A1g", "relative_intensity": null, "raman_active": true, "kinetic_energy": "H 99%", "motion": "stretches Os–H"}, {"frequency_cm-1": 1924, "symmetry": "B1g", "relative_intensity": null, "raman_active": false, "kinetic_energy": "H 99%", "motion": "stretches Os–H"}, {"frequency_cm-1": 2064, "symmetry": "E1g", "relative_intensity": null, "raman_active": true, "kinetic_energy": "H 100%", "motion": "stretches Os–H"}, {"frequency_cm-1": 2065, "symmetry": "E2g", "relative_intensity": null, "raman_active": true, "kinetic_energy": "H 100%", "motion": "stretches Os–H"}, {"frequency_cm-1": 2080, "symmetry": "E2u", "relative_intensity": null, "raman_active": false, "kinetic_energy": "H 100%", "motion": "stretches Os–H"}, {"frequency_cm-1": 2080, "symmetry": "E1u (⊥ c)", "relative_intensity": 2, "raman_active": false, "kinetic_energy": "H 100%", "motion": "stretches Os–H"}, {"frequency_cm-1": 2099, "symmetry": "B2u", "relative_intensity": null, "raman_active": false, "kinetic_energy": "H 100%", "motion": "stretches Os–H"}, {"frequency_cm-1": 2099, "symmetry": "A2u (∥ c)", "relative_intensity": 0, "raman_active": false, "kinetic_energy": "H 100%", "motion": "stretches Os–H"}, {"frequency_cm-1": 2120, "symmetry": "A1g", "relative_intensity": null, "raman_active": true, "kinetic_energy": "H 100%", "motion": "stretches Os–H"}, {"frequency_cm-1": 2121, "symmetry": "B1g", "relative_intensity": null, "raman_active": false, "kinetic_energy": "H 100%", "motion": "stretches Os–H"}]}, "ground_state": {"method": "r²SCAN", "program": "dft", "energy_above_hull_meV_per_atom": 0, "magnetic_order": "none"}, "notes_on_the_results": {"notes": ["The Born charges, as means over directions and each element's atoms, are 1.09 for Li, 2.02 for Mg, −3.35 for Os and −0.19 for H. A line's dipole needn't follow from the mean Born charges, since their principal values run from 0.80 to 1.68 for Li and from −1.51 to 0.19 for H."]}, "run_times": {"this_property": ["r²SCAN DFPT Γ-point phonons, permittivity and Born charges with their ground state (40 atoms, 50 k-points, further k-points of its own for the field's response): 68 s on 16 vCPUs (AMD EPYC)."]}}